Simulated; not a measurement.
{"formula": "Ba3CeCr2O9", "space_group": "C2", "property": "magnetic ground state among collinear orders", "method": {"name": "r²SCAN+U (U = 1 eV on Ce and 1 eV on Cr)", "program": "dft", "known_error": "On oxides and halides with a U in our tests, it told rightly whether a magnet has a net moment or is an antiferromagnet in 158 of 184, missed measured ordered moments by 0.3 μB on average, and gave an order to 10 of 11 that really have none."}, "notes": ["The moments are spins alone, and a site's is that within a sphere whose radius is about 0.4 of its atom's shortest bond.", "A label such as O1 counts that element's sites, in the structure's order.", "With a U, an order of the d orbitals can distort a crystal far more than it really does."], "caution": "Some of these results are doubtful; see the notes after them.", "structure": {"cell": {"a": 9.934, "b": 5.795, "c": 7.126, "beta": 90.69}, "sites": [["Ba", "2a", 0, 0, 0], ["Ba", "4c", 0.1675, 0.4997, 0.6818], ["Ce", "2b", 0, 0.9988, 0.5], ["Cr", "4c", 0.1647, 0.4935, 0.1559], ["O", "2a", 0, 0.5063, 0], ["O", "4c", 0.086, 0.2637, 0.3153], ["O", "4c", 0.0869, 0.7317, 0.3138], ["O", "4c", 0.1834, 0.0049, 0.6852], ["O", "4c", 0.2452, 0.2671, 0.0062]], "relaxed_in": "r²SCAN+U (U = 1 eV on Ce and 1 eV on Cr)", "starting_structure": "a calculated one from the Alexandria database"}, "values": {"magnetic_order": "antiferromagnetic", "kind_of_order_is_decided_in_this_method": true, "net_moment_μB_per_formula_unit": 0.0, "site_moments_μB": {"Cr": [1.68, -1.68], "O1": [0.06, -0.06], "O5": [0.03, -0.03]}, "list_of_orders": [{"order": "the ground state's order (spins opposed in none of the Cr–Cr pairs at 3.94 Å, all at 4.04 Å and 1/3 at 5.93 Å)", "energy_meV_per_magnetic_atom": -7.2}, {"order": "spins opposed in none of the Cr–Cr pairs at 3.94 Å, half at 4.04 Å and 1/3 at 5.93 Å", "energy_meV_per_magnetic_atom": -3.7}, {"order": "spins opposed in none of the Cr–Cr pairs at 3.94 Å, all at 4.04 Å and 2/3 at 5.93 Å", "energy_meV_per_magnetic_atom": -3.4}, {"order": "parallel spins", "energy_meV_per_magnetic_atom": 0}, {"order": "spins opposed in all of the Cr–Cr pairs at 3.94 Å, all at 4.04 Å and none at 5.93 Å", "energy_meV_per_magnetic_atom": 15.5}]}, "ground_state": {"method": "r²SCAN+U", "program": "dft", "energy_above_hull_meV_per_atom": 67}, "notes_on_the_results": {"notes": ["By their coarse meshes of k-points, the list's energies can be several meV off.", "The crystal's relaxation began in space group P-3m1 with 15 atoms in the primitive cell, and didn't keep that symmetry.", "Spins are parallel out to 3.93 Å, and opposed in all of the Cr–Cr pairs at 4.04 Å and in all at 5.75 Å. The pairs that O bridges at over 140° are Cr–O–Cr at 3.93 Å (176°), all parallel; and Cr–O–Cr at 4.04 Å (177°), all opposed.", "This is the lowest state found from ten collinear starts. The list's distances and energies, per Cr, are from rougher runs with fewer k-points, on the structure relaxed from parallel spins. With the two compared states relaxed and with the full k-points, this state lies 8.0 meV per Cr below parallel spins. The list leaves out further states, from +0.7 up.", "The electrons with a U may settle in several states, and this is the lowest that a search found in this cell. The orbitals with a U have less symmetry than the starting structure, and the atoms were free to follow. A run that starts from free atoms' orbitals, with high parallel spins, ends instead in a metal. That lies 5 meV per atom above the lowest state that a search of the orbitals finds, with both on a starting guess that a learned potential had relaxed and DFT hadn't.", "In our tests on oxides of tetravalent or pentavalent Cr, so narrow a gap in r²SCAN with a U was typically a quarter of HSE06's. So it may be several times too narrow, though the only one that we could set against measurement was too wide."]}}